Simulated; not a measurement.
{"formula": "C7H2ClF3O2", "space_group": "P2_1/c", "property": "spin–orbit splittings at the band edges", "method": {"name": "r²SCAN with spin–orbit coupling", "program": "dft", "known_error": "In our tests on 11 semiconductors with no atom heavier than tellurium, r²SCAN's split-off energies were typically 5% under the measured ones (in Carrier and Wei, arXiv:cond-mat/0403409), while its gaps are usually too narrow, and its spin splittings have had only one test against measurement (Sakano et al., arXiv:1205.3005)."}, "notes": ["The bands, and so the gap, were made self-consistent with spin–orbit coupling, with no atom moved.", "The crystal has an inversion, which with time reversal keeps every level twofold, so no band's spins are split.", "Coordinates of k are in the reciprocal axes of the conventional cell.", "The remaining notes are on the crystal's structure and ground state.", "In a crystal of molecules, the gap in r²SCAN+rVV10 was typically 35 to 45% narrower than by G₀W₀ in our tests."], "structure": {"cell": {"a": 4.306, "b": 13.509, "c": 12.211, "beta": 106}, "sites": [["C", "4e", 0.0848, 0.2349, 0.271], ["C", "4e", 0.1415, 0.1379, 0.2438], ["C", "4e", 0.168, 0.1874, 0.7126], ["C", "4e", 0.2845, 0.1181, 0.1572], ["C", "4e", 0.3151, 0.2049, 0.6255], ["C", "4e", 0.372, 0.1976, 0.099], ["C", "4e", 0.3987, 0.1167, 0.5673], ["H", "4e", 0.1198, 0.112, 0.7329], ["H", "4e", 0.3815, 0.5666, 0.0354], ["O", "4e", 0.31, 0.0342, 0.5885], ["O", "4e", 0.4287, 0.6328, 0.0041], ["Cl", "4e", 0.3463, -0.0014, 0.1228], ["F", "4e", 0.0527, 0.0644, 0.3003], ["F", "4e", 0.0588, 0.7504, 0.6462], ["F", "4e", 0.5117, 0.1765, 0.0173]], "relaxed_in": "r²SCAN+rVV10", "starting_structure": "a measured one from the Crystallography Open Database"}, "values": {"r²SCAN_gap_without_the_coupling_eV": 3.14, "r²SCAN_gap_with_the_coupling_eV": 3.14, "valence_top_at": "near k = (0.5, 0, −0.08)", "conduction_bottom_at": "Γ", "valence_spin_splitting_meV": 0, "valence_spin_splitting_coefficient_α_eV_Å": 0, "conduction_spin_splitting_meV": 0, "conduction_spin_splitting_coefficient_α_eV_Å": 0}, "ground_state": {"method": "r²SCAN+rVV10", "program": "dft", "energy_above_hull_meV_per_atom": 233, "magnetic_order": "none"}, "notes_on_the_results": {"notes": ["Without the coupling, neither edge is a threefold level that lies clear of the other bands, so no split-off energy is given.", "The remaining notes are on the crystal's structure and ground state.", "Its volume ends 9% smaller than in the measured structure from which it began. The calculation leaves out thermal and zero-point expansion."]}, "run_times": {"this_property": ["r²SCAN single point, 2 runs (60 atoms): 15 s (20 k-points) and 22 s (56 k-points) on 16 vCPUs (Intel Xeon).", "r²SCAN single point with band energies, 3 runs (60 atoms, 20 k-points): from 20 s (bands at 18 k-points) to 31 s (bands at 45 k-points) on 16 vCPUs (Intel Xeon), summing to 77 s.", "r²SCAN+SOC single point with band energies (60 atoms, 20 k-points, with a search for the band edges over many further k-points): 64 s on 16 vCPUs (Intel Xeon).", "Together these used 47 vCPU-minutes."]}}